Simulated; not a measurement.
{"formula": "Tl3Cd2F7", "space_group": "I4/mmm", "property": "band gap", "method": {"name": "HSE06, without phonons or spin–orbit coupling, but for the values that name the coupling", "program": "dft", "known_error": "In our tests on ten halides of Tl or Pb, HSE06 without spin–orbit coupling missed the measured gap by 0.3 eV on average, either way."}, "notes": ["The change that spin–orbit coupling makes to the gap is from HSE06 made self-consistent with it.", "In our tests on five halides of Tl or Pb, HSE06's gap with the coupling was 0.4 to 1.0 eV narrower than the measured one.", "Coordinates of k are in the reciprocal axes of the conventional cell."], "structure": {"cell": {"a": 4.41, "c": 22.391}, "sites": [["Tl", "2a", 0, 0, 0], ["Tl", "4e", 0, 0, 0.1866], ["Cd", "4e", 0, 0, 0.401], ["F", "2b", 0, 0, 0.5], ["F", "4e", 0, 0, 0.3023], ["F", "8g", 0, 0.5, 0.0963]], "relaxed_in": "r²SCAN", "starting_structure": "a calculated one, made by putting other elements into a structure from the Materials Project or the Crystallography Open Database and relaxing it with the learned potential PET-OMat"}, "values": {"band_gap_eV": 5.0, "gap_type": "direct", "valence_top_at": "zone-boundary point k = (0.5, 0, 0.5)", "conduction_bottom_at": "zone-boundary point k = (0.5, 0, 0.5)", "least_direct_gap_eV": 5.0, "band_gap_with_spin_orbit_eV": 4.83, "least_direct_gap_with_spin_orbit_eV": 4.83}, "ground_state": {"method": "r²SCAN", "program": "dft", "energy_above_hull_meV_per_atom": 18, "band_gap_eV": 4.15, "band_gap_with_spin_orbit_eV": 3.98, "magnetic_order": "none"}, "run_times": {"this_property": ["HSE06 single point with band energies, 2 runs (12 atoms, 25 k-points): 7 s (bands at 5 k-points) and 11 s (bands at 1 k-point) on 16 vCPUs.", "HSE06+SOC single point with band energies (12 atoms, 25 k-points, bands at 1 k-point): 73 s on 16 vCPUs (Intel Xeon).", "Together these used 24 vCPU-minutes."]}}